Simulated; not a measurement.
{"formula": "YAuSe2", "space_group": "Pmn2_1", "property": "piezoelectric response", "method": {"name": "r²SCAN+rVV10, from the Berry phases and stresses of strained cells, the Born charges and the vibrations at Γ, at 0 K, with the response to a field in r²SCAN", "program": "dft", "known_error": "In our tests of r²SCAN on three crystals like wurtzite, d₃₃ was 2 to 20% from the measured one, and a soft crystal's coefficients, or those whose electrons' and atoms' parts largely cancel, can be much further off."}, "notes": ["The coefficients are the independent ones of one domain, in Voigt's notation, with x along a and y in the plane of a and b. e is for a held strain, and d for a free crystal. Both change sign in the inverted crystal.", "The values leave out spin–orbit coupling.", "The remaining notes are on the crystal's structure and ground state.", "The gap in r²SCAN+rVV10 is typically 20 to 30% too narrow, by our tests.", "With spin–orbit coupling a gap in r²SCAN+rVV10 is usually too narrow, so it needn't be nearer the real one than the gap without."], "structure": {"cell": {"a": 4.243, "b": 7.33, "c": 6.412}, "sites": [["Y", "2a", 0, 0.2481, 0], ["Au", "2a", 0, 0.7626, 0.058], ["Se", "2a", 0, 0.5361, 0.3348], ["Se", "2a", 0, 0.9348, 0.7292]], "relaxed_in": "r²SCAN+rVV10", "starting_structure": "a calculated one from the Alexandria database"}, "values": {"largest_longitudinal_e_C_per_m2": 0.9, "largest_longitudinal_d_pC_per_N": 16.0, "largest_shear_d_pC_per_N": 35.5, "size_of_hydrostatic_d_pC_per_N": 6.1, "largest_longitudinal_g_mV_m_per_N": 70.4, "largest_thickness_coupling_k2_percent": 5.1, "largest_shear_thickness_coupling_k2_percent": 18.0, "largest_clamped_film_e31f_C_per_m2": 1.26, "largest_harvesting_figure_GPa": 7.9, "e_C_per_m2": {"e15": 0.21, "e24": -1.26, "e31": 0.51, "e32": 0.08, "e33": 0.22}, "d_pC_per_N": {"d15": 16.9, "d24": -35.5, "d31": 10.1, "d32": -8.1, "d33": 4.0}, "elastic_constants_GPa": {"C11": 70.7, "C12": 42.7, "C13": 35.3, "C22": 69.8, "C23": 52.3, "C33": 71.2, "C44": 35.6, "C55": 12.6, "C66": 30.5}}, "ground_state": {"method": "r²SCAN+rVV10", "program": "dft", "energy_above_hull_meV_per_atom": 68, "magnetic_order": "none"}, "notes_on_the_results": {"notes": ["The longitudinal e is largest in size along (x, y, z) = (0.00, 0.83, 0.55), at −0.90 C/m². Of that, −0.08 comes from the electrons with the atoms held, and −0.82 from the atoms' shifts.", "A plate's most nearly longitudinal thickness vibration has a coupling k² of up to 5.1%, with the plate's normal along (x, y, z) = (0.00, 0.92, 0.40). Along it, the static permittivity with the cell held is 22.6, and the stiffness against stretching is 84 GPa. A shear thickness vibration's k² is up to 18.0%, with the normal along b. Its motion is along (x, y, z) = (0.00, 0.00, 1.00), with an e of 1.26 C/m² in size and a stiffness at zero field of 35.6 GPa. The static permittivity along that normal is 23.1.", "In a film that its substrate holds in the plane, the transverse coefficient e₃₁,f, which is the charge on its faces for a stretch in the plane, is up to 1.26 C/m² in size, with the film's normal along (x, y, z) = (0.00, 0.75, 0.66). With that normal, e₃₁,f is +1.26 C/m² for a stretch along (x, y, z) = (0.00, −0.66, 0.75), against +0.66 for one across that. Of the +1.26, +0.14 comes from the electrons with the atoms held, and +1.12 from the atoms' shifts. The harvesting figure e₃₁,f²/ε is up to 7.9 GPa, with the normal along (x, y, z) = (0.00, 0.75, 0.67), where the film's relative permittivity is 22.7.", "In size, the largest longitudinal d is 16.0 pC/N, along (x, y, z) = (0.00, 0.83, 0.55). The largest voltage coefficient g of a plate with electrodes on its faces, which is d over the free crystal's permittivity, both along its normal, is 70.4 mV m/N, along (x, y, z) = (0.81, 0.00, 0.59). The largest shear coefficient of any cut is 35.5 pC/N in size, with the field along b, and the shear in a plane that contains the field. The hydrostatic coefficient, which is the polarisation that an equal pressure on all sides gives, is 6.1 pC/N in size. For a field along the polar axis, in whichever sense gives the larger result, the least of the three principal strain coefficients is −8.1 pC/N."]}, "run_times": {"this_property": ["r²SCAN+rVV10 finite-difference Γ-point phonons with their ground state (8 atoms, 90 k-points): 44 s on 16 vCPUs (AMD EPYC).", "r²SCAN DFPT permittivity and Born charges with their ground state (8 atoms, 90 k-points, further k-points of its own for the field's response): 44 s on 16 vCPUs (AMD EPYC).", "r²SCAN+rVV10 single point with Berry-phase polarisation, 7 runs (8 atoms, 200 k-points): 13 to 76 s each on 4 vCPUs, summing to 3.8 min.", "Together these used 39 vCPU-minutes."]}}